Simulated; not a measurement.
{"material": "amorphous Ca₂Y₂O₅ on GaN", "family": "amorphous insulators on GaN and silicon carbide", "design": {"channel": "GaN", "host": "Y", "guest": "Ca", "share": 0.5, "nitrogen": 0}, "what": "one cell of amorphous Ca₂Y₂O₅", "formula": "Ca24Y24O60", "method": "Quenched from the melt with the learned potential PET-MAD, which also gave the vibrations, and relaxed with its cell in r²SCAN (our DFT code). The gap with vibrations is from one snapshot, so its difference from the gap at rest is noisy. A gap is at Γ. It passes over one filled level for every 20 anions, and up to as many empty ones that are spread over fewer than ten atoms. The optical permittivity is from r²SCAN in VASP.", "check_against_measurements": {"summary": "Barriers for holes were compared with 18 photoemission values from three groups, mostly of simple oxides on GaN. A change of insulator within one group's values was 0.63 eV off, against 1.03 eV for predicting no change, but among the metal oxides alone it was hardly better than predicting no change. Barriers for electrons failed the same check (1.6 eV off, no better than no change), and oxynitrides, the interface's own dipole and the other properties are unchecked.", "properties": {"barrier for holes": {"bar": "missed, with an error in a change of 0.63 eV, where 0.5 was allowed and predicting no change gives 1.03", "least_change_taken_as_resolved": "0.65 eV"}}, "failed": {"barrier for electrons": "an error in a change of 1.63 eV, against a bar of 0.50 and 1.60 for predicting no change"}}, "known_limit": "Against 12 measured cases on GaN and SiC, ten of this method's conduction edges were within about 0.8 eV, as often high as low. MgO's was about 3 eV too low, and that of an oxide of Al and Ti 1.5 eV too high. So a change in the barrier for electrons between insulators was no better than predicting none.", "caveats": ["By our own rule, a cell is partly crystallised if its cations' strongest Bragg peak is over half a perfect crystal's. Glassy ones have 0.15 to 0.4 of it, and some lie between.", "The hybrid's gaps of these glasses can miss those of real films by about 2 eV either way. Silica's is 9.9 eV against a measured 8.9 (Afanas'ev and Stesmans, 2000), and MgO's barriers on GaN are 2.3 eV for holes and 0.1 for electrons, against a measured 1.2 and 2.8 (Supardan and colleagues, 2019)."], "quench_ps": 14.4, "partly_crystallised": false, "density_g_cm3": 4.003, "optical_permittivity_zz": 3.546, "gap_ev": {"r2scan": 3.536, "hse06": 4.52, "dielectric_dependent_pbe0": 5.523, "dielectric_dependent_pbe0_with_vibrations": 5.301}, "cations": {"Ca": {"anions_around": 5.458, "median_bond_angstrom": 2.352}, "Y": {"anions_around": 6.042, "median_bond_angstrom": 2.302}}, "largest_force_left_ev_angstrom": 0.053, "structure_from_learned_potential": {"lattice_angstrom": [[11.901, 0.0, 0.0], [0.0, 11.901, 0.0], [0.0, 0.0, 11.901]], "sites_fractional": [["Ca", 0.0378, 0.8405, 0.2752], ["O", 0.4567, 0.4998, 0.6825], ["O", 0.4364, 0.9993, 0.6875], ["Ca", 0.3643, 0.3307, 0.6918], ["Y", 0.9658, 0.3811, 0.1877], ["O", 0.5967, 0.616, 0.2419], ["O", 0.4672, 0.7456, 0.6989], ["Y", 0.2411, 0.6349, 0.212], ["O", 0.9437, 0.8631, 0.6732], ["O", 0.2462, 0.684, 0.6069], ["O", 0.1474, 0.7689, 0.0981], ["O", 0.0636, 0.356, 0.3447], ["O", 0.5441, 0.4927, 0.4627], ["O", 0.6739, 0.8832, 0.4421], ["Y", 0.8244, 0.9579, 0.7762], ["Ca", 0.5587, 0.8306, 0.8386], ["Y", 0.3174, 0.8126, 0.0139], ["O", 0.4248, 0.6975, 0.9388], ["Ca", 0.9021, 0.3595, 0.9023], ["Ca", 0.8338, 0.5018, 0.6143], ["O", 0.084, 0.2335, 0.1509], ["Ca", 0.1261, 0.6076, 0.4806], ["Ca", 0.2145, 0.3297, 0.4594], ["Y", 0.7846, 0.9752, 0.3091], ["Y", 0.8202, 0.7927, 0.5493], ["Y", 0.4362, 0.1573, 0.3365], ["O", 0.8957, 0.0261, 0.9535], ["Y", 0.5855, 0.6285, 0.6133], ["O", 0.6967, 0.5449, 0.7299], ["O", 0.3644, 0.4973, 0.1358], ["O", 0.3897, 0.7652, 0.1902], ["O", 0.5723, 0.2616, 0.6787], ["Ca", 0.9377, 0.1102, 0.1316], ["Ca", 0.3002, 0.8944, 0.3072], ["O", 0.1138, 0.1613, 0.5205], ["Y", 0.5459, 0.6233, 0.0568], ["O", 0.6082, 0.1425, 0.4259], ["O", 0.2646, 0.2154, 0.3043], ["O", 0.8249, 0.3983, 0.2955], ["Y", 0.578, 0.0061, 0.5472], ["Ca", 0.1039, 0.7635, 0.7188], ["O", 0.2024, 0.9321, 0.6397], ["Ca", 0.2943, 0.0912, 0.5678], ["Ca", 0.345, 0.6195, 0.7837], ["Y", 0.4735, 0.3314, 0.0464], ["Y", 0.2387, 0.1076, 0.1337], ["O", 0.9219, 0.1014, 0.6887], ["Ca", 0.2303, 0.2574, 0.9113], ["O", 0.4039, 0.9807, 0.4466], ["O", 0.1777, 0.737, 0.3493], ["Y", 0.0634, 0.216, 0.6931], ["Ca", 0.5306, 0.1283, 0.8089], ["Ca", 0.0817, 0.1521, 0.335], ["O", 0.099, 0.5099, 0.1421], ["Ca", 0.0526, 0.6266, 0.9823], ["O", 0.7196, 0.8049, 0.7105], ["O", 0.9196, 0.8912, 0.4211], ["O", 0.9332, 0.5334, 0.8664], ["O", 0.3061, 0.267, 0.0798], ["O", 0.2099, 0.4326, 0.6147], ["O", 0.6908, 0.0552, 0.6855], ["O", 0.5635, 0.1729, 0.0036], ["O", 0.8831, 0.1426, 0.325], ["O", 0.0776, 0.3297, 0.8382], ["O", 0.9215, 0.7877, 0.939], ["O", 0.2449, 0.1672, 0.7405], ["O", 0.8543, 0.2769, 0.0727], ["O", 0.1865, 0.8489, 0.876], ["O", 0.3884, 0.2521, 0.5046], ["Y", 0.567, 0.3175, 0.5105], ["Y", 0.5446, 0.0076, 0.0831], ["O", 0.6709, 0.9746, 0.9273], ["Y", 0.0739, 0.4911, 0.7354], ["Y", 0.2765, 0.9953, 0.8103], ["Y", 0.0504, 0.9073, 0.9889], ["O", 0.7491, 0.2716, 0.8379], ["O", 0.1642, 0.6075, 0.8357], ["Y", 0.5531, 0.7748, 0.3155], ["Y", 0.7713, 0.2228, 0.6679], ["O", 0.2741, 0.4966, 0.355], ["O", 0.4171, 0.9534, 0.9447], ["O", 0.4534, 0.7205, 0.4605], ["O", 0.723, 0.0824, 0.1533], ["O", 0.5255, 0.3025, 0.2531], ["O", 0.6726, 0.7284, 0.9738], ["O", 0.1451, 0.9937, 0.2476], ["Ca", 0.4644, 0.4805, 0.292], ["Ca", 0.0249, 0.9839, 0.5603], ["O", 0.9059, 0.9164, 0.1684], ["O", 0.9409, 0.3437, 0.6438], ["Y", 0.7451, 0.1535, 0.9796], ["O", 0.1761, 0.0595, 0.9676], ["Ca", 0.5907, 0.4114, 0.809], ["O", 0.401, 0.0331, 0.1979], ["Ca", 0.7959, 0.6628, 0.8418], ["Ca", 0.3615, 0.551, 0.5227], ["Y", 0.3584, 0.8267, 0.5815], ["Ca", 0.7096, 0.5234, 0.3643], ["O", 0.586, 0.4641, 0.993], ["O", 0.4161, 0.3089, 0.8694], ["O", 0.6465, 0.8775, 0.1892], ["O", 0.9921, 0.6142, 0.6123], ["Ca", 0.7161, 0.2441, 0.255], ["Y", 0.7765, 0.8669, 0.0425], ["O", 0.7466, 0.3464, 0.5226], ["Y", 0.2237, 0.3717, 0.2025], ["Ca", 0.9108, 0.3031, 0.4434], ["O", 0.7459, 0.6353, 0.5037]]}, "structure_after_r2scan": {"lattice_angstrom": [[11.79, 0.013, 0.086], [0.013, 11.923, 0.024], [0.086, 0.024, 11.968]], "sites_fractional": [["Ca", 0.0384, 0.841, 0.2742], ["O", 0.4564, 0.5023, 0.6836], ["O", 0.4366, 0.0006, 0.6879], ["Ca", 0.3652, 0.3298, 0.6925], ["Y", 0.9654, 0.3799, 0.1878], ["O", 0.5965, 0.6155, 0.2421], ["O", 0.4658, 0.7477, 0.7013], ["Y", 0.2411, 0.6355, 0.2136], ["O", 0.9431, 0.8633, 0.6711], ["O", 0.2453, 0.6838, 0.6075], ["O", 0.1461, 0.7676, 0.1002], ["O", 0.0628, 0.3548, 0.3429], ["O", 0.5425, 0.4889, 0.461], ["O", 0.6751, 0.8839, 0.4412], ["Y", 0.824, 0.9587, 0.7747], ["Ca", 0.5585, 0.8303, 0.84], ["Y", 0.3172, 0.8148, 0.0163], ["O", 0.4239, 0.6982, 0.9416], ["Ca", 0.8977, 0.3624, 0.9046], ["Ca", 0.8339, 0.5026, 0.6113], ["O", 0.084, 0.2328, 0.152], ["Ca", 0.1258, 0.6108, 0.4819], ["Ca", 0.2136, 0.3298, 0.4589], ["Y", 0.7848, 0.9759, 0.3075], ["Y", 0.8202, 0.794, 0.5479], ["Y", 0.4369, 0.1563, 0.3365], ["O", 0.8968, 0.0248, 0.9525], ["Y", 0.5852, 0.6308, 0.6147], ["O", 0.6978, 0.5464, 0.7294], ["O", 0.3658, 0.4996, 0.1372], ["O", 0.3902, 0.7658, 0.1914], ["O", 0.5712, 0.263, 0.6785], ["Ca", 0.9396, 0.1099, 0.1295], ["Ca", 0.3004, 0.8959, 0.3076], ["O", 0.1147, 0.1608, 0.5199], ["Y", 0.5449, 0.6225, 0.0581], ["O", 0.6094, 0.1418, 0.4252], ["O", 0.2654, 0.2164, 0.303], ["O", 0.8223, 0.3966, 0.2958], ["Y", 0.5785, 0.0052, 0.5469], ["Ca", 0.1022, 0.7642, 0.721], ["O", 0.2019, 0.9319, 0.6424], ["Ca", 0.2956, 0.0908, 0.57], ["Ca", 0.3456, 0.6216, 0.7874], ["Y", 0.4735, 0.331, 0.0437], ["Y", 0.2404, 0.1098, 0.1343], ["O", 0.9227, 0.1021, 0.6885], ["Ca", 0.2262, 0.2553, 0.9119], ["O", 0.4037, 0.9796, 0.4474], ["O", 0.178, 0.7391, 0.3508], ["Y", 0.0636, 0.2185, 0.6914], ["Ca", 0.5333, 0.1277, 0.8082], ["Ca", 0.082, 0.1513, 0.3351], ["O", 0.0984, 0.5102, 0.1434], ["Ca", 0.0525, 0.627, 0.9829], ["O", 0.7179, 0.8052, 0.7086], ["O", 0.9211, 0.8937, 0.4199], ["O", 0.9326, 0.5347, 0.869], ["O", 0.3042, 0.2698, 0.0776], ["O", 0.2094, 0.4277, 0.6164], ["O", 0.6911, 0.0562, 0.6832], ["O", 0.563, 0.1715, 0.0029], ["O", 0.8832, 0.1424, 0.3211], ["O", 0.0744, 0.3296, 0.8383], ["O", 0.923, 0.7867, 0.938], ["O", 0.2446, 0.1667, 0.7421], ["O", 0.8533, 0.2758, 0.0733], ["O", 0.1882, 0.847, 0.8774], ["O", 0.3879, 0.2503, 0.504], ["Y", 0.5679, 0.3147, 0.5094], ["Y", 0.545, 0.007, 0.0828], ["O", 0.6724, 0.974, 0.9252], ["Y", 0.0732, 0.4914, 0.7367], ["Y", 0.2775, 0.9943, 0.8111], ["Y", 0.05, 0.9068, 0.9916], ["O", 0.7474, 0.2706, 0.8381], ["O", 0.1637, 0.6064, 0.8356], ["Y", 0.5536, 0.7739, 0.3156], ["Y", 0.772, 0.2246, 0.6686], ["O", 0.2726, 0.4977, 0.3563], ["O", 0.4185, 0.9532, 0.9446], ["O", 0.4573, 0.7195, 0.4646], ["O", 0.7237, 0.0806, 0.1505], ["O", 0.525, 0.3003, 0.2498], ["O", 0.6724, 0.7286, 0.9736], ["O", 0.1454, 0.994, 0.2464], ["Ca", 0.4652, 0.4774, 0.2913], ["Ca", 0.0267, 0.9839, 0.5605], ["O", 0.9081, 0.9146, 0.1654], ["O", 0.9408, 0.3445, 0.6421], ["Y", 0.7468, 0.1515, 0.9784], ["O", 0.1773, 0.057, 0.9711], ["Ca", 0.5897, 0.413, 0.8079], ["O", 0.4018, 0.0332, 0.1988], ["Ca", 0.7968, 0.6641, 0.8398], ["Ca", 0.3612, 0.5498, 0.5242], ["Y", 0.3579, 0.8256, 0.5824], ["Ca", 0.7088, 0.5237, 0.3651], ["O", 0.5855, 0.4653, 0.9905], ["O", 0.4155, 0.3104, 0.8695], ["O", 0.6473, 0.8768, 0.1891], ["O", 0.9914, 0.615, 0.6148], ["Ca", 0.7161, 0.2435, 0.2499], ["Y", 0.7773, 0.8662, 0.0413], ["O", 0.7468, 0.3478, 0.5245], ["Y", 0.2236, 0.3736, 0.2028], ["Ca", 0.9085, 0.3009, 0.4409], ["O", 0.7468, 0.6363, 0.5016]]}, "run_times": ["r²SCAN and HSE06 on the channel's crystal in our DFT code (4 atoms): 11 s on 16 vCPUs (Intel Xeon).", "melt, quench and vibrations of the glass with PET-MAD, 6 runs (108 atoms): 1,524 to 2,472 s each on 4 vCPUs (AMD EPYC).", "r²SCAN relaxation of the glass in our DFT code, 6 runs (108 atoms): 68 to 1,044 s each on 16 vCPUs (AMD EPYC, Intel Xeon).", "levels of the glass in our DFT code, once with HSE06 and twice with dielectric-dependent PBE0, 6 runs (108 atoms): 237 to 652 s each on 16 vCPUs (AMD EPYC, Intel Xeon).", "melt and quench of the insulator on the channel with PET-MAD, 10 runs (285 atoms): 1,079 to 2,873 s each on 16 vCPUs (AMD EPYC, Intel Xeon).", "r²SCAN relaxation of the stack in our DFT code, 10 runs (375 atoms): 447 to 1,017 s each on 16 vCPUs (AMD EPYC, Intel Xeon)."]}